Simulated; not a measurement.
{"formula": "Rb2MgUTe4", "space_group": "P2/m", "property": "electric field gradients and quadrupole couplings", "method": {"name": "r²SCAN+rVV10", "program": "dft", "known_error": "In our tests on 74 crystals, none a known magnet or with a U, 83 quadrupole couplings lay typically 10% from the measured ones, but small ones can be far off, and in four salts with nearly degenerate d orbitals Fe's Mössbauer splittings were mostly 1.6 to 3 times too large."}, "notes": ["The gradients are for atoms at rest. Vzz is the tensor's principal value of largest size. A coupling is the size of eQVzz/h, for the isotope's tabulated quadrupole moment Q (Stone, IAEA, INDC(NDS)-0833, 2021). A site's number counts its element's sites in the structure's order.", "Spin–orbit coupling is left out, which can move the gradients at and beside U and Te. In our tests it moved some heavy elements' by next to nothing, and Bi's in Bi₂Se₃ by over half.", "The gradients are those of the magnetic state, whose order, uneven filling of the orbitals or slight distortion can give a site a gradient or an asymmetry that the structure's symmetry forbids. Where it makes a site's atoms differ, the largest is given. An NQR line leaves out the hyperfine field of that order, which would split it.", "The remaining notes are on the crystal's structure and ground state.", "A partly filled 5f shell has several states in r²SCAN, and a calculation can end in one that is up to 0.1 eV per atom above the lowest, with another gap and another ranking of the magnetic orders. In our tests, r²SCAN's volumes for metals with moments on uranium ran from 4% too small to 7% too large.", "DFT can miss strong correlation in the 5f bands of uranium, so the real states at the Fermi level may be quite different.", "r²SCAN+rVV10 can give a metal moments that are too large, or that the real one lacks, and can choose the wrong order."], "caution": "Some of these results are doubtful; see the notes after them.", "structure": {"cell": {"a": 7.643, "b": 4.489, "c": 8.821, "beta": 107.52}, "sites": [["Rb", "1a", 0, 0, 0], ["Rb", "1e", 0.5, 0.5, 0], ["Mg", "1f", 0, 0.5, 0.5], ["U", "1g", 0.5, 0, 0.5], ["Te", "2m", 0.2269, 0, 0.6915], ["Te", "2n", 0.2653, 0.5, 0.2977]], "relaxed_in": "r²SCAN+rVV10", "starting_structure": "a calculated one from the Alexandria database"}, "values": {"sites": {"Rb1": {"Vzz_1e21_V_per_m2": -4.02, "asymmetry": 0.14, "isotope": "87Rb", "quadrupole_coupling_size_MHz": 13.0, "highest_NQR_line_MHz": 6.51}, "Rb2": {"Vzz_1e21_V_per_m2": -4.01, "asymmetry": 0.12, "isotope": "87Rb", "quadrupole_coupling_size_MHz": 12.9, "highest_NQR_line_MHz": 6.48}, "Mg": {"Vzz_1e21_V_per_m2": 0.52, "asymmetry": 0.43, "Vzz_axis": "towards a neighbouring Te", "isotope": "25Mg", "quadrupole_coupling_size_MHz": 2.51, "highest_NQR_line_MHz": 0.729}, "U": {"Vzz_1e21_V_per_m2": null}, "Te1": {"Vzz_1e21_V_per_m2": -3.08, "asymmetry": 0.94}, "Te2": {"Vzz_1e21_V_per_m2": 3.48, "asymmetry": 0.57}}}, "ground_state": {"method": "r²SCAN+rVV10", "program": "dft", "energy_above_hull_meV_per_atom": 27, "magnetic_order": "ferromagnetic", "kind_of_order_is_decided_in_this_method": false}, "notes_on_the_results": {"notes": ["In 10²¹ V/m², Vzz comes out as +6.24 (asymmetry 0.73) at U. That isn't given as a value, since the f shell may be partly filled, and this calculation can't be relied on for which of its orbitals are filled.", "At Rb1, Rb2, Te1 and Te2, a coarser mesh of k-points may change the gradient by up to a quarter, or by 0.04 × 10²¹ V/m² where it is small.", "Where the asymmetry is near 1, Vzz's sign and axis say little.", "The remaining notes are on the crystal's structure and ground state.", "The ground state's moments on uranium are the spins alone, without the orbital moments that spin–orbit coupling brings. The real moments on uranium, and their order, may be quite different, and in many such metals they vanish.", "The magnetic order is undecided, since the lowest states are too close to rank with confidence."]}, "run_times": {"this_property": ["r²SCAN+rVV10 single point with electric field gradients, 2 runs (8 atoms, spin-polarised): 3.8 min (672 k-points) and 8.5 min (1,400 k-points) on 16 vCPUs (Intel Xeon)."]}}